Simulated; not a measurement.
{"formula": "AuGaI2Br2", "space_group": "P1", "property": "band gap", "method": {"name": "HSE06, without phonons or spin–orbit coupling, but for the values that name the coupling", "program": "dft", "known_error": "In our tests on 31 oxides and halides of Zn, Cd, Ga, In, Ge, Sn or Sb, HSE06's gap was nearly always narrower than the measured one, by 0.55 eV on average."}, "notes": ["The change that spin–orbit coupling makes to the gap is from HSE06 made self-consistent with it.", "Coordinates of k are in the reciprocal axes of the conventional cell."], "caution": "The crystal's structure or ground state is in some doubt; see the notes after the results.", "values": {"band_gap_eV": 3.31, "gap_type": "indirect", "valence_top_at": "zone-boundary point k = (0.5, −0.5, 0)", "conduction_bottom_at": "Γ", "least_direct_gap_eV": 3.44, "least_direct_gap_at": "zone-boundary point k = (0.5, −0.5, 0)", "band_gap_with_spin_orbit_eV": 3.26, "least_direct_gap_with_spin_orbit_eV": 3.39}, "structure": {"cell": {"a": 5.941, "b": 5.818, "c": 7.292, "alpha": 71.2, "beta": 64.74, "gamma": 91.39}, "sites": [["Au", "1a", 0, 0, 0], ["Ga", "1a", 0.4111, 0.7612, 0.5212], ["I", "1a", 0.7662, 0.5672, 0.298], ["I", "1a", 0.9946, 0.4283, 0.753], ["Br", "1a", 0.3013, 0.0677, 0.2964], ["Br", "1a", 0.5229, 0.8879, 0.7484]], "relaxed_in": "r²SCAN+rVV10", "starting_structure": "a calculated one from the Open Quantum Materials Database"}, "ground_state": {"method": "r²SCAN+rVV10", "program": "dft", "energy_above_hull_meV_per_atom": 63, "band_gap_eV": 2.6, "band_gap_with_spin_orbit_eV": 2.55, "magnetic_order": "none"}, "notes_on_the_results": {"notes": ["The remaining notes are on the crystal's structure and ground state.", "The crystal's relaxation moved far from the starting structure."]}, "run_times": {"this_property": ["HSE06 single point with band energies, 2 runs (6 atoms): 11 s (3×3×3 k-mesh, bands at 1 k-point) and 20 s (48 k-points, bands at 5 k-points) on 16 vCPUs (Intel Xeon).", "HSE06+SOC single point with band energies (6 atoms, 3×3×3 k-mesh, bands at 1 k-point): 81 s on 16 vCPUs (Intel Xeon).", "Together these used 30 vCPU-minutes."]}}